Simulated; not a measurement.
{"formula": "Mn2Pd7Au3", "space_group": "Fmmm", "property": "vacancy", "of": {"defect": "Pd vacancy", "site": ["Pd", "8f", 0.25, 0.25, 0.25], "charge": 0}, "method": {"name": "r²SCAN supercell, relaxed in a fixed cell", "program": "dft", "known_error": "In 25 pure metals the vacancy's energy was 0.3 eV from the measured one on average and up to 1.1 eV off; no alloy or metallic compound was checked, and of magnetic compounds only two oxides, whose O vacancies were 0.3 and 0.9 eV too high."}, "notes": ["It is in an antiferromagnetic supercell of 48 atoms that repeats every 9.3 Å.", "In the compound the chemical potential of Pd is at most its element's, and wherever it is lower, the vacancy costs less by as much.", "An element's sites are numbered in the order in which the structure lists them.", "The values leave out spin–orbit coupling.", "The remaining notes are on the crystal's structure and ground state.", "r²SCAN can give a metal moments that are too large, or that the real one lacks, and can choose the wrong order."], "caution": "The crystal's structure or ground state is in some doubt; see the notes after the results.", "structure": {"cell": {"a": 5.64, "b": 7.796, "c": 16.965}, "sites": [["Mn", "8i", 0, 0, 0.3329], ["Pd", "4a", 0, 0, 0], ["Pd", "8f", 0.25, 0.25, 0.25], ["Pd", "16j", 0.25, 0.25, 0.0845], ["Au", "4b", 0, 0, 0.5], ["Au", "8i", 0, 0, 0.1666]], "relaxed_in": "r²SCAN", "starting_structure": "a calculated one from the Alexandria database"}, "values": {"formation_energy_with_its_atom_put_in_its_element_eV": 1.21, "the_same_with_no_atom_moved_eV": 1.29, "element_as": "fcc Pd (space group Fm-3m, ferromagnetic in r²SCAN, unlike the real metal; the moments lower that metal by about 10 meV per Pd atom)", "change_of_net_moment_muB": 0.0}, "ground_state": {"method": "r²SCAN", "program": "dft", "energy_above_hull_meV_per_atom": 10, "magnetic_order": "antiferromagnetic"}, "notes_on_the_results": {"notes": ["Of the sites that DFT relaxed, the cheapest is Pd2.", "Relaxing moves the nearest atoms: 4 Mn by 0.01 Å inwards; 4 Au by 0.07 Å inwards; 4 Pd by 0.03 Å inwards.", "A learned potential (PET-OMat) gave DFT its first guesses, and found no other low minimum by pushing the atoms around this vacancy. Also relaxed: Pd3, 0.02 eV higher (its largest move is Au's 0.08 Å); Pd1, 0.13 eV higher (its largest move is Au's 0.06 Å).", "The remaining notes are on the crystal's structure and ground state.", "A non-collinear magnetic order, of which none was calculated, is likely to be lower."]}, "run_times": {"this_property": ["The learned potential PET-OMat, relaxations of a supercell with a vacancy (47 atoms, 3 defect positions): 44 s on 16 vCPUs (AMD EPYC).", "r²SCAN relaxation in a fixed cell, 4 runs (24 k-points, spin-polarised, 3 steps): from 65 s (47 atoms) to 5.1 min (48 atoms) on 16 vCPUs, summing to 13 min.", "r²SCAN single point, 8 runs (spin-polarised): from 19 s (24 atoms, 48 k-points) to 13 min (47 atoms, 192 k-points) on 16 vCPUs, summing to 31 min.", "Together these used 12 vCPU-hours.", "Its runs, timed or not, include those on the perfect crystal, but not any shared ones behind its element's energy."]}}